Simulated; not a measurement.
{"material": "Cr₃Ge on 4H-SiC(0001)", "family": "contacts to silicon carbide", "design": {"semiconductor": "4H-SiC", "face": "(0001)", "contact": "Cr3Ge"}, "name": "Cr₃Ge on 4H-SiC(0001)", "semiconductor": "4H-SiC", "semiconductor_face": "(0001)", "contact": "Cr3Ge", "contact_structure": "A15", "contact_space_group": "Pm-3n", "spin": "none, so any magnetic order is left out", "terminating_element": null, "segregated_element": null, "method": "Periodic cells of alternating semiconductor and contact, each with two interfaces and its own orientation of the contact, which takes the strain. The learned potential PET-MAD chose each cell's endings and arrangement. Our DFT code then relaxed all but the semiconductor's middle in r²SCAN (PAW, 480 eV). A barrier joins r²SCAN's Fermi level to the bulk's HSE06 band edges through the electrostatic potential in that middle, with spin–orbit coupling in the valence edge. It is the named face's, and the interface energy is the mean of that face's and the opposite one's. The interface energy is against the bulk semiconductor and the strained contact, whose strain energy is the learned potential's, at the chemical potentials given, which are in the middle of any range that is left free, and against the pure element for any added atoms. That with no reservoir has each cell at the potentials that favour it least, of those that the two crystals allow. A relaxation has settled once its forces are under 0.12 eV/Å and the next step promises under 0.03 eV, or once they are under 0.35 eV/Å and two steps have gained under 0.03 eV.", "check_against_measurements": {"summary": "This method failed its comparison with measurements on such contacts. Against 8 published barriers of cleanly laid or reacted contacts on bare 6H-SiC, it was 0.39 eV off (root mean square), and 0.18 eV too high on average. Seven more, on oxygen-covered 3C-SiC, were 0.71 eV too low. Over all 15, the difference between two contacts was 0.51 eV off, which is worse than the 0.41 eV of predicting none, and had the right sign in only 12 of 23 pairs that differ by 0.2 eV or more. Most compounds, and interface energies, are unchecked. The calculated gaps are 0.11 to 0.14 eV under the measured ones in Hara's thesis (Kyoto University). So these values are this method's, and aren't known to be a real contact's.", "properties": {}}, "notes": ["with one cell, the barrier is that of the arrangement found, and another search could give a different one", "on this polar face the barrier is rough, as the potential's slope in the semiconductor's middle is followed in a straight line to the face", "every interface is clean and at 0 K; the search lets the outer 3 to 4 Å of each crystal mix, which for a reactive metal can take up most or all of the contact, as that may be only 11 Å thick", "the search is short and can miss the lowest arrangement, and the barriers have no image lowering or band bending", "the k-mesh is shifted to leave out the zone's centre, so states at a band's very edge aren't sampled; a negative barrier means that the Fermi level lies in the band, and its size is rough", "VASP supplied the band edges' small steps from the k-mesh to the true extrema, and the spin–orbit shift", "the search could add or remove outer atoms, so the element that meets the contact needn't be the one that usually ends this face"], "electron_barrier_eV": 1.05, "hole_barrier_eV": 2.08, "hse06_band_gap_eV": 3.14, "interface_energy_J_per_m2": 2.44, "interface_energy_with_no_reservoir_J_per_m2": 2.84, "values_are": "means over the cells", "cells_without_a_result": 0, "barrier_standard_error_eV": 0.27, "barrier_standard_error_is": "from the 0.27 eV by which such a contact's cells usually scatter", "chemical_potentials_against_the_elements_eV": {"Si": -0.36, "C": -0.36, "Cr": -0.07, "Ge": -0.22}, "cells": [{"contact_face": "(111)", "contact_strains_percent": [-4.3, -4.3], "area_angstrom2": 32.8, "formula": "C32Cr33Ge10Si36", "electron_barrier_eV": 1.05, "hole_barrier_eV": 2.08, "interface_energy_J_per_m2": 2.44, "rough_electron_barrier_at_the_opposite_face_eV": 1.92, "k_mesh": [6, 6, 1], "largest_force_eV_per_angstrom": 0.095, "relaxation_settled": true, "thickest_mixed_layer_angstrom": 0.9, "contact_atoms": 43, "contact_atoms_over_3.6_angstrom_from_the_semiconductors": 29, "structure_from_the_learned_potential": {"lattice_angstrom": [[6.152, 0.0, 0.0], [-3.076, 5.327, 0.0], [1.607, 1.28, 36.852]], "species": ["Cr", "Cr", "Cr", "Ge", "Cr", "Cr", "Cr", "Ge", "Cr", "Cr", "Cr", "Si", "Cr", "Si", "Si", "Si", "C", "C", "C", "C", "Si", "Si", "Si", "Si", "C", "C", "C", "C", "Si", "Si", "Si", "Si", "C", "C", "C", "C", "Si", "Si", "Si", "Si", "C", "C", "C", "C", "Si", "Si", "Si", "Si", "C", "C", "C", "C", "Si", "Si", "Si", "Si", "C", "C", "C", "C", "Si", "Si", "Si", "Si", "C", "C", "C", "C", "Si", "Si", "Si", "Si", "C", "C", "C", "C", "Si", "Si", "Si", "Si", "Cr", "Cr", "Ge", "Cr", "Cr", "Cr", "Ge", "Cr", "Cr", "Cr", "Ge", "Cr", "Cr", "Cr", "Ge", "Cr", "Cr", "Cr", "Ge", "Cr", "Cr", "Cr", "Ge", "Cr", "Cr", "Cr", "Ge", "Cr", "Cr", "Cr", "Ge"], "cartesian_positions_angstrom": [[2.372, 3.867, -14.109], [2.368, 1.226, -14.109], [0.07, 2.555, -14.094], [-1.484, 4.338, -13.346], [3.949, 2.104, -12.766], [0.824, 4.784, -12.744], [0.031, 0.757, -12.731], [1.615, 2.527, -12.121], [2.355, 0.367, -11.305], [-0.613, 3.034, -11.287], [3.114, 4.247, -11.282], [4.667, 0.766, -10.878], [0.481, 1.594, -9.962], [2.989, 2.174, -9.803], [1.205, 4.012, -9.759], [-1.562, 4.454, -9.567], [0.039, 1.749, -7.928], [3.105, 1.835, -7.904], [1.473, 4.416, -7.89], [-1.53, 4.429, -7.747], [4.634, 0.892, -7.34], [1.561, 0.917, -7.249], [-0.001, 3.487, -7.208], [3.042, 3.57, -7.214], [-0.002, 3.539, -5.326], [1.552, 0.897, -5.348], [3.063, 3.56, -5.336], [4.613, 0.887, -5.388], [1.528, 4.447, -4.725], [3.085, 1.777, -4.728], [-1.537, 4.443, -4.726], [-0.002, 1.766, -4.729], [1.538, 4.44, -2.836], [3.076, 1.776, -2.836], [-1.538, 4.44, -2.836], [0.0, 1.776, -2.836], [0.0, 0.0, -2.205], [-1.538, 2.664, -2.205], [3.076, 0.0, -2.205], [1.538, 2.664, -2.205], [0.0, 0.0, -0.312], [-1.538, 2.664, -0.312], [3.076, 0.0, -0.312], [1.538, 2.664, -0.312], [1.538, 4.44, 0.312], [3.076, 1.776, 0.312], [-1.538, 4.44, 0.312], [0.0, 1.776, 0.312], [1.538, 4.44, 2.199], [3.076, 1.776, 2.199], [-1.538, 4.44, 2.199], [0.0, 1.776, 2.199], [0.0, 3.552, 2.83], [1.538, 0.888, 2.83], [3.076, 3.552, 2.83], [4.614, 0.888, 2.83], [0.004, 3.55, 4.726], [1.538, 0.887, 4.732], [3.075, 3.553, 4.724], [4.612, 0.894, 4.733], [1.54, 4.442, 5.343], [3.071, 1.782, 5.349], [-1.536, 4.432, 5.34], [0.002, 1.778, 5.353], [-1.529, 4.419, 7.229], [1.541, 4.451, 7.238], [3.062, 1.787, 7.246], [0.005, 1.78, 7.258], [-3.053, 5.315, 7.845], [-0.008, 5.334, 7.846], [4.602, 2.649, 7.885], [1.536, 2.691, 7.892], [3.056, 0.01, 9.722], [-3.003, 5.292, 9.732], [4.582, 2.618, 9.782], [1.539, 2.718, 9.797], [0.023, 1.721, 10.299], [1.554, 4.589, 10.398], [-1.473, 4.393, 10.43], [3.006, 1.717, 10.466], [-1.387, 2.403, 11.999], [1.2, 2.951, 12.007], [3.238, 4.06, 12.709], [4.578, 0.321, 13.075], [2.427, 1.57, 13.186], [-0.51, 4.268, 13.275], [0.092, 1.955, 13.964], [3.934, 2.532, 14.63], [1.679, 3.81, 14.653], [-2.121, 5.127, 14.7], [3.241, 0.292, 15.294], [1.658, 2.054, 15.977], [-0.619, 3.366, 15.971], [5.528, 0.722, 16.009], [3.211, 3.822, 16.684], [0.887, 4.291, 17.343], [1.701, 0.271, 17.348], [3.966, 1.586, 17.35], [0.134, 2.054, 18.015], [-1.424, 3.83, 18.701], [2.451, 5.142, 18.701], [2.447, 2.512, 18.704], [3.212, 0.277, 19.379], [0.89, 0.737, 20.051], [4.772, 2.052, 20.056], [0.889, 3.363, 20.054], [3.205, 3.827, 20.73], [4.718, 0.277, 21.416], [2.456, 1.58, 21.416], [-0.622, 4.295, 21.417], [0.139, 2.049, 22.084]]}, "structure_relaxed_in_r2scan": {"lattice_angstrom": [[6.152, 0.0, 0.0], [-3.076, 5.327, 0.0], [1.612, 1.261, 36.898]], "species": ["Cr", "Cr", "Cr", "Ge", "Cr", "Cr", "Cr", "Ge", "Cr", "Cr", "Cr", "Si", "Cr", "Si", "Si", "Si", "C", "C", "C", "C", "Si", "Si", "Si", "Si", "C", "C", "C", "C", "Si", "Si", "Si", "Si", "C", "C", "C", "C", "Si", "Si", "Si", "Si", "C", "C", "C", "C", "Si", "Si", "Si", "Si", "C", "C", "C", "C", "Si", "Si", "Si", "Si", "C", "C", "C", "C", "Si", "Si", "Si", "Si", "C", "C", "C", "C", "Si", "Si", "Si", "Si", "C", "C", "C", "C", "Si", "Si", "Si", "Si", "Cr", "Cr", "Ge", "Cr", "Cr", "Cr", "Ge", "Cr", "Cr", "Cr", "Ge", "Cr", "Cr", "Cr", "Ge", "Cr", "Cr", "Cr", "Ge", "Cr", "Cr", "Cr", "Ge", "Cr", "Cr", "Cr", "Ge", "Cr", "Cr", "Cr", "Ge"], "cartesian_positions_angstrom": [[2.378, 3.875, -14.133], [2.362, 1.235, -14.131], [0.075, 2.578, -14.126], [-1.478, 4.343, -13.372], [3.941, 2.134, -12.777], [0.825, 4.799, -12.795], [0.039, 0.759, -12.746], [1.598, 2.538, -12.137], [2.347, 0.376, -11.332], [-0.611, 3.036, -11.318], [3.106, 4.238, -11.307], [4.654, 0.765, -10.897], [0.454, 1.625, -9.986], [2.942, 2.118, -9.771], [1.23, 3.994, -9.747], [-1.555, 4.438, -9.589], [0.046, 1.754, -7.917], [3.11, 1.828, -7.89], [1.48, 4.418, -7.889], [-1.531, 4.43, -7.772], [4.644, 0.893, -7.328], [1.56, 0.914, -7.249], [0.0, 3.496, -7.211], [3.05, 3.57, -7.215], [-0.003, 3.539, -5.327], [1.553, 0.892, -5.346], [3.065, 3.559, -5.334], [4.617, 0.885, -5.384], [1.53, 4.446, -4.726], [3.086, 1.774, -4.731], [-1.536, 4.442, -4.725], [0.001, 1.766, -4.729], [1.538, 4.44, -2.836], [3.076, 1.776, -2.836], [-1.538, 4.44, -2.836], [0.0, 1.776, -2.836], [0.0, 0.0, -2.205], [-1.538, 2.664, -2.205], [3.076, 0.0, -2.205], [1.538, 2.664, -2.205], [0.0, 0.0, -0.312], [-1.538, 2.664, -0.312], [3.076, 0.0, -0.312], [1.538, 2.664, -0.312], [1.538, 4.44, 0.312], [3.076, 1.776, 0.312], [-1.538, 4.44, 0.312], [0.0, 1.776, 0.312], [1.538, 4.44, 2.199], [3.076, 1.776, 2.199], [-1.538, 4.44, 2.199], [0.0, 1.776, 2.199], [0.0, 3.552, 2.83], [1.538, 0.888, 2.83], [3.076, 3.552, 2.83], [4.614, 0.888, 2.83], [0.004, 3.551, 4.726], [1.536, 0.885, 4.733], [3.074, 3.554, 4.723], [4.612, 0.894, 4.734], [1.539, 4.444, 5.344], [3.069, 1.784, 5.35], [-1.536, 4.43, 5.342], [0.001, 1.78, 5.355], [-1.532, 4.417, 7.23], [1.54, 4.455, 7.237], [3.058, 1.791, 7.248], [0.004, 1.781, 7.259], [-3.052, 5.316, 7.852], [-0.012, 5.336, 7.843], [4.602, 2.646, 7.888], [1.531, 2.698, 7.896], [3.055, 0.018, 9.713], [-2.993, 5.295, 9.738], [4.585, 2.608, 9.796], [1.527, 2.746, 9.809], [0.035, 1.71, 10.329], [1.553, 4.643, 10.434], [-1.462, 4.399, 10.439], [2.985, 1.716, 10.466], [-1.453, 2.367, 11.97], [1.249, 2.953, 11.979], [3.257, 4.056, 12.739], [4.588, 0.328, 13.073], [2.411, 1.531, 13.223], [-0.501, 4.267, 13.234], [0.102, 1.972, 13.924], [3.941, 2.489, 14.62], [1.684, 3.802, 14.643], [-2.117, 5.142, 14.699], [3.241, 0.272, 15.3], [1.663, 2.053, 15.969], [-0.619, 3.353, 15.971], [5.528, 0.725, 15.986], [3.213, 3.818, 16.674], [0.895, 4.278, 17.347], [1.698, 0.259, 17.356], [3.973, 1.591, 17.354], [0.146, 2.042, 18.015], [-1.411, 3.82, 18.704], [2.452, 5.142, 18.714], [2.455, 2.496, 18.706], [3.214, 0.264, 19.391], [0.899, 0.728, 20.067], [4.772, 2.038, 20.066], [0.897, 3.359, 20.067], [3.212, 3.818, 20.741], [4.733, 0.278, 21.435], [2.455, 1.578, 21.432], [-0.618, 4.278, 21.434], [0.148, 2.048, 22.114]]}}], "notes_on_the_results": {"notes": ["the search could add or remove atoms at the chemical potentials given, as if from a reservoir, and the interface energy includes what that gained; had the two crystals been their only source, with pure elements left over, the same cells would give 2.84 J/m², or less if those elements reacted in turn"]}, "run_times": ["structure search with the learned potential PET-MAD (111 atoms): 746 s on 16 vCPUs (AMD EPYC).", "r²SCAN relaxation in our DFT code (111 atoms): 470 s on 16 vCPUs (Intel Xeon).", "r²SCAN single point in our DFT code (111 atoms): 663 s on 16 vCPUs (AMD EPYC)."]}